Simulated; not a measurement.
{"formula": "CuAuIn2S4", "space_group": "Fmm2", "property": "lattice thermal conductivity", "of": {"temperature_K": 600}, "method": {"name": "the phonons' Boltzmann equation with three-phonon, four-phonon and isotope scattering, and wave-like tunnelling between branches, on forces from r²SCAN", "program": "The DFT code, phono3py 4.13 and FourPhonon 1.3, with our own scripts for the force constants", "known_error": "In our tests near 300 K, some in PBEsol, crystals that were too anharmonic for this method or had imaginary modes came out at 0.3 to 4 times the measured value."}, "notes": ["The crystal is taken as perfectly ordered, and any mixing of its elements on one kind of site, as in a solid solution, would usually lower the conductivity, and greatly if their masses differ widely.", "An element's sites are numbered in the order in which the structure lists them.", "Wavevectors q are in the reciprocal axes of the conventional cell.", "The values leave out spin–orbit coupling.", "The remaining notes are on the crystal's structure and ground state.", "r²SCAN puts Cu's and Ag's filled d levels too high, so such a compound's gap is typically 0.6 to 1.1 eV too narrow, and can close."], "caution": "Some of these results are doubtful; see the notes after them.", "structure": {"cell": {"a": 7.994, "b": 7.987, "c": 11.441}, "sites": [["Cu", "4a", 0, 0, 0], ["Au", "4a", 0, 0, 0.4008], ["In", "8b", 0.25, 0.25, 0.2263], ["S", "8c", 0, 0.2469, 0.0972], ["S", "8d", 0.2151, 0, 0.8612]], "relaxed_in": "r²SCAN", "starting_structure": "a calculated one from the Alexandria database"}, "values": {"conductivity_W_per_m_K": null}, "ground_state": {"method": "r²SCAN", "program": "dft", "energy_above_hull_meV_per_atom": 51, "magnetic_order": "none"}, "notes_on_the_results": {"notes": ["The conductivity isn't settled, since in displacements as large as thermal motion's at 600 K the cubic forces are 32.0% of the harmonic ones, and we trust force constants of the lattice at rest only up to 30%. Its phonons' widths are on average 5.8% of their frequencies. The fitted force constants give no imaginary phonon.", "The solution itself came to 1.34 W/(m K), as a mean over directions. That and the figures below may be far off, and count as no values. In our tests, crystals that were too anharmonic mostly came out at 0.4 to 0.9 times their measured conductivities, but CuI at 4 times. The force constants were fitted to the forces in 178 randomly displaced supercells, with Born charges found by perturbation theory with r²SCAN.", "By direction, the solution came to 2.14 W/(m K) along a, 1.07 along b and 0.82 along c.", "The heat capacity is 1.78 MJ/(m³ K). In displacements as large as classical thermal motion's, the cubic forces are 32% of the harmonic ones. The strongest bonds set that figure, which says little of a loosely held atom. Over all the modes, most of which carry little heat, the phonons' widths are on average 5.8% of their frequencies, and would be 3.7% without four-phonon scattering. Four-phonon collisions make 21% of the scattering of those that carry the heat.", "Half of the heat is carried by phonons below 31 cm⁻¹, and nine tenths below 69, in a spectrum that reaches 357 and whose widest gap runs from 140 to 216. Half is carried by free paths of over 16 nm, in modes that hold 0.94% of the heat capacity. Half is carried by phonons that are faster than 1.7 km/s, and half by those that live longer than 9.2 ps. These medians follow whichever modes still carry the heat, so more scattering can raise them. Those figures are of the mean over directions. In the worst one, half of the heat is carried by modes that hold 0.17% of the heat capacity, and the carriers' velocities have a median component that way of 1.5 km/s, and their lifetimes a median of 18 ps. In the best, those are 1.1%, 1.6 km/s and 6.3 ps.", "By frequency, 21% of the heat is carried below 20 cm⁻¹, and from there, in steps of 10 cm⁻¹, the shares are 26, 17, 12, 8, 6, 3 and 2%, with 5% above 90. By branch, counted from the lowest at each wavevector, the first 6 carry 25, 26, 23, 5, 6 and 5%, and the other 18 together 10%.", "These are the 8 modes with the largest shares of the heat on this mesh of 1,620 wavevectors, each with its number of equivalent wavevectors, its frequency, speed and lifetime, and their joint share: branch 3 at q = (1/9, 0, 0), ×2, 22 cm⁻¹, 4.5 km/s, 38 ps, 3.0%; branch 3 at q = (1/9, 1/9, 0), ×4, 24 cm⁻¹, 4.0 km/s, 25 ps, 2.8%; branch 3 at q = (0, 1/9, 0), ×2, 17 cm⁻¹, 3.4 km/s, 50 ps, 2.2%; branch 2 at q = (1/9, 1/9, 0), ×4, 15 cm⁻¹, 2.5 km/s, 52 ps, 2.2%; branch 2 at q = (0, 1/9, 1/5), ×4, 12 cm⁻¹, 1.8 km/s, 71 ps, 1.8%; branch 2 at q = (1/9, 1/9, 1/5), ×8, 21 cm⁻¹, 2.2 km/s, 24 ps, 1.6%; branch 2 at q = (1/9, 2/9, 1/5), ×8, 24 cm⁻¹, 2.9 km/s, 17 ps, 1.6%; branch 1 at q = (1/9, 1/9, 1/5), ×8, 13 cm⁻¹, 1.5 km/s, 48 ps, 1.4%. The modes nearest Γ also stand for the longer waves that the mesh misses, so their shares, and those of the lowest frequencies, depend on the mesh. The four-phonon rates are sampled at random, so the lifetime and share of a mode that is scattered mostly that way can be far off.", "It would be 26% higher without four-phonon scattering, the same with one isotope of each element, and the same by relaxation times. Tunnelling between modes gives 12% of it, or 0.16 W/(m K), which is left out of the shares of the heat above. Our own correction for the longest sound waves, which phono3py's mesh samples poorly, gives 9% of the conductivity. In grains of 100 nm, whose walls scatter every phonon, it is 1.05 W/(m K), or 78% as much. That includes 0.16 W/(m K) of tunnelling, which was calculated again with the walls' scattering added to the modes' widths. Of the heat in those grains, tunnelling aside, half is carried below 37 cm⁻¹ and nine tenths below 76, and the lowest three branches carry 67%. With tunnelling, the conductivity within such a grain is 1.75 W/(m K) along a, 0.80 along b and 0.60 along c. Tunnelling isn't calculated again for the mean values without four-phonon scattering and with one isotope of each element, but is held at 0.16 W/(m K).", "By the fitted force constants, the lowest optical mode at Γ is 47 cm⁻¹, moving the atoms mostly along a, with 43% of its kinetic energy on In, 37% on Au and 17% on S; and the lowest mode of the waves that double the cell, at the zone-boundary point q = (1, 0, 0), is 34 cm⁻¹, moving the atoms mostly along a, with 81% of its kinetic energy on In and 19% on S (19% on S1). Under 40 cm⁻¹ the fit can be off by tens of cm⁻¹, and can hide a weak instability. A mode can be low because its atoms are heavy, so these shares needn't show which atom is held most loosely.", "At 600 K its phonons are strongly damped. Heat then also shifts their frequencies, which is left out, and can change the value by a third or more.", "A separate calculation of its harmonic spectrum, by frozen waves, found no imaginary mode at its own wavevectors."]}, "run_times": {"this_property": ["Drawing of randomly displaced supercells: 2 s on 4 vCPUs (AMD EPYC).", "r²SCAN single point, 102 runs: from 7 s (32 atoms, 12 k-points) to 15 s (40 atoms, 9 k-points) on 16 vCPUs (AMD EPYC), summing to 19 min.", "r²SCAN single point, 80 runs: from 13 s (24 atoms, 9 k-points) to 31 s (40 atoms, 6 k-points) on 4 vCPUs (AMD EPYC), summing to 30 min.", "r²SCAN DFPT permittivity and Born charges with their ground state (8 atoms, 128 k-points, 432-point k-mesh for the density and further k-points of its own for the field's response): 74 s on 16 vCPUs (AMD EPYC).", "phono3py and FourPhonon, phonon Boltzmann transport with three-phonon scattering and randomly sampled four-phonon processes, after a fit of force constants to given forces (8 atoms, 1,620 three-phonon q-points): 7.6 min on 16 vCPUs (AMD EPYC).", "Together these used 9.4 vCPU-hours."]}}